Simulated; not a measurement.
{"formula": "ZnFeO3", "space_group": "P-1", "property": "band gap and magnetic moments under pressure", "method": {"name": "r²SCAN+U (U = 2.5 eV on Fe), from cells of slightly less and more volume with the shape and atoms relaxed, at 0 K", "program": "dft", "known_error": "In our tests of r²SCAN on nine mostly stiff crystals without moments, the gap's dE/d ln V was on average 1.0 eV from the measured one and its dE/dP 7 meV per GPa, though a soft crystal's error per GPa can be many times that, and those tests say nothing of a magnet's slopes."}, "notes": ["The remaining notes are on the crystal's structure and ground state.", "In our tests on oxides, the gap in r²SCAN with a U missed measured ones by 0.5 eV on average, and was about as often too wide as too narrow.", "r²SCAN+U can choose the wrong magnetic order, or give one to a crystal that really has none."], "caution": "Some of these results are doubtful; see the notes after them.", "values": {"gap_slope_with_pressure_meV_per_GPa": null, "gap_slope_with_log_volume_eV": null, "log_moment_slope_with_log_volume": 0.26, "hydrostatic_bulk_modulus_GPa": 164}, "structure": {"cell": {"a": 4.947, "b": 5.004, "c": 5.323, "alpha": 62.48, "beta": 65.92, "gamma": 62.9}, "sites": [["Zn", "2i", 0.1352, 0.1344, 0.0901], ["Fe", "2i", 0.3463, 0.3406, 0.4625], ["O", "2i", 0.0814, 0.4452, 0.2506], ["O", "2i", 0.2653, 0.9627, 0.7319], ["O", "2i", 0.449, 0.7161, 0.2697]], "relaxed_in": "r²SCAN+U (U = 2.5 eV on Fe)", "starting_structure": "a calculated one from the Materials Project"}, "ground_state": {"method": "r²SCAN+U", "program": "dft", "energy_above_hull_meV_per_atom": 107, "band_gap_eV": 0.85, "magnetic_order": "antiferromagnetic", "kind_of_order_is_decided_in_this_method": false}, "notes_on_the_results": {"notes": ["With 2% less and more volume (steps of 0.02 in ln V), and the shape and atoms relaxed, in the same magnetic order, the pressure changes by +3.52 and −3.06 GPa, which is a bulk modulus of 164 GPa. Each 1% of volume changes a by 0.34%, b by 0.23% and c by 0.22%, and the angles too.", "The r²SCAN+U gap changes by −12 meV when squeezed and by +23 meV when stretched. Those make no single slope. The squeezed side alone gives a dE/d ln V of 0.61 eV and the stretched side 1.15, and neither counts as a result.", "The least direct gap changes by −21 meV when squeezed and by +28 meV when stretched, so its dE/d ln V is 1.24 eV and its dE/dP is −7.5 meV per GPa.", "The integral of the spin density's size, which is 0.81 μB per atom, changes by −0.56% when squeezed and by +0.49% when stretched, so d ln m/d ln V is 0.26.", "The remaining notes are on the crystal's structure and ground state.", "The crystal's relaxation began in space group R-3 with 10 atoms in the primitive cell, and didn't keep that symmetry.", "The magnetic order is undecided, since the states that were compared may fill their orbitals differently.", "Against the structure on which the magnetic orders were first compared, the lowest one's relaxation strains the crystal by up to 4.7% and shifts atoms by up to 0.10 Å."]}, "run_times": {"this_property": ["r²SCAN+U relaxation in a fixed cell, 9 runs (20 atoms, 196 k-points, spin-polarised): from 93 s (6 steps) to 6.8 min (7 steps) on 16 vCPUs, summing to 28 min.", "r²SCAN+U single point, 3 runs (10 atoms, 392 k-points, spin-polarised): 13 to 40 s each on 16 vCPUs, summing to 88 s.", "r²SCAN+U single point with band energies, 3 runs (10 atoms, 392 k-points, spin-polarised): from 25 s (bands at 157 k-points) to 49 s (bands at 127 k-points) on 16 vCPUs (Intel Xeon), summing to 1.8 min.", "Together these used 8.4 vCPU-hours."]}}